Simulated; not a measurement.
{"formula": "Rb4KPu3O12", "space_group": "I4/m", "property": "electric field gradients and quadrupole couplings", "method": {"name": "r²SCAN+U (U = 1 eV on Pu)", "program": "dft", "known_error": "In our tests on 74 crystals, none a known magnet or with a U, 83 quadrupole couplings lay typically 10% from the measured ones, but small ones can be far off, and in four salts with nearly degenerate d orbitals Fe's Mössbauer splittings were mostly 1.6 to 3 times too large."}, "notes": ["The gradients are for atoms at rest. Vzz is the tensor's principal value of largest size. A coupling is the size of eQVzz/h, for the isotope's tabulated quadrupole moment Q (Stone, IAEA, INDC(NDS)-0833, 2021). A site's number counts its element's sites in the structure's order.", "Spin–orbit coupling is left out, which can move the gradients at and beside Pu. In our tests it moved some heavy elements' by next to nothing, and Bi's in Bi₂Se₃ by over half.", "The gradients are those of the magnetic state, whose order, uneven filling of the orbitals or slight distortion can give a site a gradient or an asymmetry that the structure's symmetry forbids. Where it makes a site's atoms differ, the largest is given. An NQR line leaves out the hyperfine field of that order, which would split it.", "The remaining notes are on the crystal's structure and ground state.", "With spin–orbit coupling a gap in r²SCAN+U is usually too narrow, so it needn't be nearer the real one than the gap without.", "r²SCAN+U can choose the wrong magnetic order, or give one to a crystal that really has none.", "With a U, an order of the f orbitals can distort a crystal far more than it really does."], "caution": "Some of these results are doubtful; see the notes after them.", "values": {"sites": {"Rb": {"Vzz_1e21_V_per_m2": 4.51, "asymmetry": 0.15, "isotope": "87Rb", "quadrupole_coupling_size_MHz": 14.5, "highest_NQR_line_MHz": 7.3}, "K": {"Vzz_1e21_V_per_m2": -0.43, "asymmetry": 0.0, "Vzz_axis": "along c (towards a neighbouring O)", "isotope": "39K", "quadrupole_coupling_size_MHz": 0.623, "highest_NQR_line_MHz": 0.311}, "Pu1": {"Vzz_1e21_V_per_m2": null}, "Pu2": {"Vzz_1e21_V_per_m2": null}, "O1": {"Vzz_1e21_V_per_m2": 4.15, "asymmetry": 0.0, "isotope": "17O", "quadrupole_coupling_size_MHz": 2.57, "highest_NQR_line_MHz": 0.771}, "O2": {"Vzz_1e21_V_per_m2": 5.54, "asymmetry": 0.0, "isotope": "17O", "quadrupole_coupling_size_MHz": 3.43, "highest_NQR_line_MHz": 1.03}, "O3": {"Vzz_1e21_V_per_m2": 4.59, "asymmetry": 0.16, "isotope": "17O", "quadrupole_coupling_size_MHz": 2.84, "highest_NQR_line_MHz": 0.848}, "O4": {"Vzz_1e21_V_per_m2": 5.3, "asymmetry": 0.03, "isotope": "17O", "quadrupole_coupling_size_MHz": 3.28, "highest_NQR_line_MHz": 0.985}}}, "structure": {"cell": {"a": 8.756, "c": 8.753}, "sites": [["Rb", "8f", 0.25, 0.25, 0.25], ["K", "2a", 0, 0, 0], ["Pu", "2b", 0, 0, 0.5], ["Pu", "4c", 0, 0.5, 0], ["O", "4d", 0, 0.5, 0.25], ["O", "4e", 0, 0, 0.2895], ["O", "8h", 0.005, 0.2917, 0], ["O", "8h", 0.2591, 0.5024, 0]], "relaxed_in": "r²SCAN+U (U = 1 eV on Pu)", "starting_structure": "a calculated one from the Alexandria database"}, "ground_state": {"method": "r²SCAN+U", "program": "dft", "energy_above_hull_meV_per_atom": 0, "magnetic_order": "ferromagnetic", "kind_of_order_is_decided_in_this_method": false}, "notes_on_the_results": {"notes": ["In 10²¹ V/m², Vzz comes out as +105 (asymmetry 0.00) at Pu1 and +100 (asymmetry 0.23) at Pu2. That isn't given as a value, since the f shell may be partly filled, and this calculation can't be relied on for which of its orbitals are filled.", "The remaining notes are on the crystal's structure and ground state.", "The crystal's structure is within 0.1 Å of space group I4/mmm.", "The crystal's relaxation began in space group Im-3m with 20 atoms in the primitive cell, and didn't keep that symmetry.", "The ground state's moments on plutonium are the spins alone, without the orbital moments that spin–orbit coupling brings. The real moments on plutonium, and their order, may be quite different, or they may vanish.", "The magnetic order is undecided, since the lowest states are too close to rank with confidence.", "The gap depends on the order: in r²SCAN+U and on the same k-points, another state, with a net moment of 3.0 μB per formula unit, has a gap that is 0.06 eV wider.", "The electrons with a U may settle in several states, and this is the lowest that a search found in this cell."]}, "run_times": {"this_property": ["r²SCAN+U single point with electric field gradients (20 atoms, 192 k-points, spin-polarised): 22 s on 16 vCPUs (AMD EPYC)."]}}